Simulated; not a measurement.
{"formula": "Ba3NSe", "space_group": "C2/c", "property": "plasma frequency and Fermi velocity", "method": {"name": "r²SCAN+rVV10", "program": "The DFT code and BoltzTraP2 26.3.1", "known_error": "In our tests on 28 metals, its plasma frequencies missed the measured ones by 13% in the median and were mostly too high, most of all in the magnets Fe and FeSn, at 1.7 and 2.6 times the measured."}, "notes": ["BoltzTraP2 interpolated the bands from 656 irreducible k-points. The sums over the Fermi surface are at 300 K, without spin–orbit coupling. The plasma frequency is Drude's, unscreened. All electrons are taken to have one mean free path λ, which isn't calculated. Correlations that make electrons heavier are left out."], "caution": "Some of these results are doubtful; see the notes after them.", "values": {"plasma_frequency_eV": 0.2, "rms_fermi_velocity_1e5_m_per_s": 1.54, "resistivity_times_mean_free_path_1e-16_ohm_m2": null, "lowest_plasma_frequency_eV": 0.12, "highest_plasma_frequency_eV": 0.27, "resistivity_times_mean_free_path_along_best_axis_1e-16_ohm_m2": null, "resistivity_times_mean_free_path_along_worst_axis_1e-16_ohm_m2": null}, "structure": {"cell": {"a": 15.347, "b": 12.457, "c": 7.583, "beta": 98.56}, "sites": [["Ba", "8f", 0.1318, 0.0832, 0.1263], ["Ba", "8f", 0.1447, 0.24, 0.5934], ["Ba", "8f", 0.164, 0.4466, 0.1657], ["N", "8f", 0.2374, 0.0777, 0.5253], ["Se", "4e", 0, 0.2934, 0.25], ["Se", "4e", 0, 0.9072, 0.25]], "relaxed_in": "r²SCAN+rVV10", "starting_structure": "a calculated one from the Alexandria database"}, "ground_state": {"method": "r²SCAN+rVV10", "program": "dft", "energy_above_hull_meV_per_atom": 110, "magnetic_order": "none"}, "notes_on_the_results": {"notes": ["The plasma frequency is 0.27 eV along b, 0.18 along a and 0.12 normal to the ab plane, with a root mean square of 0.20. On their own k-mesh, these sums have 0.023 states per eV and atom at the Fermi level.", "The resistivity times λ is 1200 × 10⁻¹⁶ Ω m² along b, 2900 normal to the bc plane and 4000 along c, with a harmonic mean of 2100. A product of over 999 isn't given as a value, since it is only rough, and the k-mesh's noise can make it far too low.", "A plasma frequency under 0.2 eV may be mostly the k-mesh's noise.", "In this method it has few carriers, whose number rests on a slight overlap of the bands, so these figures are only rough.", "The remaining notes are on the crystal's structure and ground state.", "The ground state's bands, in r²SCAN+rVV10, touch or overlap only slightly, and that functional can close a real gap."]}, "run_times": {"this_property": ["r²SCAN+rVV10 single point with band energies, 7 runs (20 atoms, 32 k-points): from 10 s (bands at 37 k-points) to 1.9 min (bands at 656 k-points) on 16 vCPUs (AMD EPYC), summing to 6.8 min.", "BoltzTraP2, band interpolation and Boltzmann transport, 4 runs (20 atoms, 5 bands): from 2 s (37 irreducible k-points) to 5 s (656 irreducible k-points) on 4 vCPUs (AMD EPYC), summing to 13 s.", "Together these used 1.8 vCPU-hours."]}}